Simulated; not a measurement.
{"formula": "AlV2Se4", "space_group": "Fd-3m", "property": "orbital make-up of the electronic states", "method": {"name": "r²SCAN, with Löwdin's projections of the states", "program": "our DFT code", "known_error": "In our tests on 61 crystals, our DFT code and VASP agreed within 0.05 eV on a centre and 1 point on a share nine times in ten, but another choice of orbitals often changes a share by 10 to 60% of itself, and typically moves a centre by 0.1 eV, or by 0.3 for an early metal's d and 0.7 for a metal's p."}, "notes": ["Our DFT code projects the states on free atoms' orbitals, made orthogonal by Löwdin's method, and our own script averages over energy, so counts and shares are approximate.", "A shell's centre is the mean energy of the middle 80% of its filled states, over all its element's atoms, and its marks are the means around their 10% and 90% points. Its count includes its share of the bonds, so a formally empty shell has one too.", "Energies are from the Fermi level, and states are counted down to −17 eV. A shell may have gaps between its marks, so its centre is a mean and needn't be a level. Weight in a distant band can pull a mark far out, and the centre too.", "Densities of states are of both spins, and are converged to about 5%, except beside narrow peaks and in dips. Those at the Fermi level are averaged over about 0.1 eV, so beside a steep edge they take in its tail.", "The rest of the states lies in shells that aren't named, such as most elements' outer s, or in no orbital, as between the atoms. Most metals' empty p shells aren't projected on, so their neighbours' counts and shares take in part of that weight.", "These states are calculated without spin–orbit coupling, which would split Se 4p.", "The remaining notes are on the crystal's structure and ground state.", "Without a U, r²SCAN can turn an insulating sulfide or selenide with moments into a metal, as r²SCAN did GaV₄S₈ in our tests, though most such metals had no gap in HSE06 either.", "r²SCAN can give a metal moments that are too large, or that the real one lacks, and can choose the wrong order."], "structure": {"origin_choice": 2, "cell": {"a": 10.608}, "sites": [["Al", "8a", 0.125, 0.125, 0.125], ["V", "16d", 0.5, 0.5, 0.5], ["Se", "32e", 0.2557, 0.2557, 0.2557]], "relaxed_in": "r²SCAN", "starting_structure": "a calculated one from the Alexandria database"}, "values": {"filled_shells": {"Al 3p": {"electrons_per_atom": 1.6, "centre_eV": null, "lower_mark_eV": null, "upper_mark_eV": -2.4}, "V 3d": {"electrons_per_atom": 3.7, "centre_eV": -1.36, "lower_mark_eV": -4.2, "upper_mark_eV": -0.1}, "Se 4p": {"electrons_per_atom": 4.7, "centre_eV": -3.29, "lower_mark_eV": -5.5, "upper_mark_eV": -1.6}}, "states_at_the_fermi_level_per_eV_per_atom": 0.75, "mean_states_per_eV_per_atom_in_ranges_from_the_fermi_level": {"−1.5 to 0 eV": 0.58, "−0.3 to 0 eV": 1.1, "0 to 0.3 eV": 0.48, "0 to 1.5 eV": 0.096}, "shares_at_the_fermi_level_percent": {"V 3d": 80, "Se 4p": 17, "Al 3p": 1, "the rest": 2}, "states_at_the_fermi_level_per_eV_per_atom_of_its_element": {"Al 3p": 0.041, "V 3d": 2.12, "Se 4p": 0.22}}, "ground_state": {"method": "r²SCAN", "program": "our DFT code", "energy_above_hull_meV_per_atom": 31, "magnetic_order": "antiferromagnetic"}, "notes_on_the_results": {"notes": ["Part of Al 3p lies far down, among the s bands, which pull its lower mark down to −13.5 eV, and can pull its centre too, which comes out at −6.98 eV, so neither is given as a value.", "Within 1.5 eV of the Fermi level the density of states, per eV and atom and averaged over about 0.1 eV, is highest (1.18) at −0.15 eV. It stays above half of that from −0.62 to +0.08 eV. Unaveraged, it is under 0.002, as in a gap or a very light band, from about +0.33 to +1.63 eV."]}, "run_times": {"this_property": ["Our DFT code, r²SCAN single point with density of states (28 atoms, 100 k-points, 567-point k-mesh for the density of states, spin-polarised): 4.0 min on 16 vCPUs (Intel Xeon)."]}}